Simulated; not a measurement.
{"formula": "NaBe2In3F8", "space_group": "P-3m1", "property": "spin–orbit splittings at the band edges", "method": {"name": "r²SCAN with spin–orbit coupling", "program": "dft", "known_error": "In our tests on 11 semiconductors with no atom heavier than tellurium, r²SCAN's split-off energies were typically 5% under the measured ones (in Carrier and Wei, arXiv:cond-mat/0403409), while its gaps are usually too narrow, and its spin splittings have had only one test against measurement (Sakano et al., arXiv:1205.3005)."}, "notes": ["The bands, and so the gap, were made self-consistent with spin–orbit coupling, with no atom moved.", "The crystal has an inversion, which with time reversal keeps every level twofold, so no band's spins are split.", "Coordinates of k are in the reciprocal axes of the conventional cell.", "The remaining notes are on the crystal's structure and ground state.", "The gap of a halide in r²SCAN is typically 25 to 35% too narrow, by our tests."], "structure": {"cell": {"a": 5.71, "c": 7.417}, "sites": [["Na", "1a", 0, 0, 0], ["Be", "2d", "1/3", "2/3", 0.2725], ["In", "1b", 0, 0, 0.5], ["In", "2d", "1/3", "2/3", 0.8039], ["F", "2d", "1/3", "2/3", 0.4813], ["F", "6i", 0.184, 0.816, 0.2026]], "relaxed_in": "r²SCAN", "starting_structure": "a calculated one, made by putting other elements into a structure from the Materials Project or the Crystallography Open Database and relaxing it with the learned potential PET-OMat"}, "values": {"r²SCAN_gap_without_the_coupling_eV": 3.26, "r²SCAN_gap_with_the_coupling_eV": 3.24, "valence_top_at": "near k = (0.29, 0.29, 0.5)", "conduction_bottom_at": "L", "valence_spin_splitting_meV": 0, "valence_spin_splitting_coefficient_α_eV_Å": 0, "conduction_spin_splitting_meV": 0, "conduction_spin_splitting_coefficient_α_eV_Å": 0}, "ground_state": {"method": "r²SCAN", "program": "dft", "energy_above_hull_meV_per_atom": 63, "magnetic_order": "none"}, "notes_on_the_results": {"notes": ["Without the coupling, neither edge is a threefold level that lies clear of the other bands, so no split-off energy is given."]}, "run_times": {"this_property": ["r²SCAN+SOC single point with band energies (14 atoms, 48 k-points, with a search for the band edges over many further k-points): 5 s on 16 vCPUs (AMD EPYC)."]}}